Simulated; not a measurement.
{"title": "A matched pair for the selective deposition of HfO₂: HfCp₂Me₂, with EtOH as the inhibitor, on W(110) and on SiO₂", "precursor": "HfCp₂Me₂ [bis(cyclopentadienyl)dimethylhafnium]", "inhibitor": "EtOH [ethanol]", "co-reactant": "H₂O [water]", "series": ["Selective deposition: each precursor, after EtOH [ethanol], on two surfaces. The first is bare W(110), and the second is amorphous SiO₂ with 4.1 OH per nm²", "Selective deposition: HfCp₂Me₂ [bis(cyclopentadienyl)dimethylhafnium], after each inhibitor, on two surfaces. The first is bare W(110), and the second is amorphous SiO₂ with 4.1 OH per nm²"], "method": "Plane-wave PAW DFT, on periodic slabs. Learned potentials quenched any glass and proposed the poses and paths, and r²SCAN+rVV10 refined the lowest, so it gives the structures, bond lengths and charges. The other functionals' energies are single points on those structures, with hybrids only where the slab has a gap. A lower pose or path may exist, and only a few sorts of first reaction were searched. On a layer those were up to three sorts at what is left of the surface, and one attack on the inhibitor.", "known_errors": "Such calculations failed our test of whether they predict a measured selectivity. A kinetic rule, which we fixed beforehand, turned their energies into a call of growth on one surface, on the other, or with no selectivity. It was right for 22 of 50 published cases (44%), where always saying “no selectivity” is right for 25. Of the 25 selective cases it got 6 and had 3 backwards, and it called 9 of the other 25 selective. Where all the functionals agreed it was right for 19 of 38. On 24 further cases it got 11, as does that same guess. This tests the slabs, the energies and that rule together, and says nothing of any one energy's accuracy. The simpler comparisons of rates that are given here weren't tested themselves, and neither they nor the methods' agreement should be read as a forecast of whether or where a film grows. Each surface is one small, ideal patch, which is taken to stay as it is. A rate is that of the most reactive site that was found, however scarce, so a face with few such sites can seem as reactive as one with many. Steps, grain boundaries, dirt, later reactions, the precursor's decomposition in the gas and the growth of nuclei are left out, so a ratio of first steps' rates isn't a film's selectivity. This method's transition states missed our check against measurements: r²SCAN+rVV10 put 18 of 19, mostly of small molecules on silicon and metals, lower against the gas than experiments do, and was off by 0.38 eV on average (76% of their mean size, or 3.7 decades in a rate at 250 °C), and rev-vdW-DF2 by 0.30 eV (59%). A second check judged r²SCAN+rVV10's mean errors by pass marks that we fixed beforehand. Its measurements are mostly of small molecules, and its desorptions mostly of weakly bound ones, near 200 K. The 55 free-energy barriers to desorption from metals were 22% off, mostly too high, which passes, but is no better than guessing one value for all (rev-vdW-DF2 was 30% off, mostly too low, and misses). Without Au and Ag r²SCAN+rVV10's error is 32%, which would miss. The 31 on bare oxides and graphite were 18% off, which passes (rev-vdW-DF2 was 29% off, and misses). The 20 prefactors of desorption were 1.5 decades off, mostly too high, which only just passes, but is no better than guessing one value for all. The 16 free-energy barriers to a first reaction on metals were 26% off, mostly too low, which misses (rev-vdW-DF2 was 26% off, mostly too low, and misses). The 14 free-energy barriers to a layer's decomposition on metals were 51% off, mostly too high, which misses, and is no better than guessing one value for all (rev-vdW-DF2 was 50% off, and misses). The worst was four times too high, in a perfect layer that left its fragments no free site, and 3 more layers gave no value. The 10 chances that a precursor reacts at a collision were 4.2 decades off, too high in 8, which misses, and is no better than guessing one value for all (rev-vdW-DF2 was 4.0 decades off, too high in 8, and misses). About half of those references are our estimates from the dose that saturates a face, whereas the calculation is for its best site. The 12 chances that H₂ or CH₄ reacts at a collision with a metal were 1.6 decades off, too high in 12, which passes (rev-vdW-DF2 was 1.0 decades off, too high in 10, and passes). The 43 full layers' densities were 27% off, which misses. On metals the outcome was right for 42 of 43 molecules that react on heating, and 18 of 27 that leave whole, which misses. Another 5 of its slowest cases hadn't ended. No rate was checked for a precursor of Mo, Ru or Hf, on a native oxide, or for any precursor on a layer. The SiO₂ slab isn't in its lowest form. The values here count from the slab as it was prepared, unless they say otherwise.", "definitions": "Energies are electronic ones, in eV, with no zero-point term. A binding energy, a top and a reaction energy count from the surface and the molecule apart, and are negative where they lie lower. A reaction's top is its highest saddle, or what stands in for one, and its products may lie higher still. Its barrier is that top above the whole molecule's bound state, as it's given. No barrier was searched between that state and the gas or a path's start, so the desorption barrier is taken as the binding's size. A reaction's values are those of the site where its path was followed, and its product may lie lower at another. A table of the fastest reaction's rates takes each method's own fastest at each temperature. But on a layer each reaction's way in from the gas was followed too, and gives the top where it's the harder step. A layer's loss counts from the intact layer, with any co-reactant apart. It's that of one of the better-held molecules, so a weaker one may go sooner, and the last ones later. A method that has no value for it is given r²SCAN+rVV10's in the fates. Those and the uptakes are a freshly dosed layer's, before any co-reactant. A star marks what is bound to the surface, and ·H a molecule or ligand that has taken up a hydrogen.", "rates": {"about": "Rates are by transition-state theory, from each named method's energies on r²SCAN+rVV10's structures, with a value for each temperature. The spread is the range of the methods' logarithms. rev-vdW-DF2 and optB88-vdW are close kin, so their agreement shows little. Gases are ideal, with their translation, rigid rotation, symmetry number and spin. Calculated vibrations are r²SCAN+rVV10's harmonic ones, of the whole molecule and of the surface's light atoms that it engages. A small imaginary one counts as real, and any under 50 cm⁻¹ is raised to that. Estimated vibrations come from a rule of ours, which turns a gas's rigid motions into soft vibrations and is fitted to calculated ones, so their prefactors are only typical ones. On 919 calculated states, most of them outside that fit, it misses the free energy's thermal part by 12% on average (about 13-fold in a rate at 280 °C), and by far more with bulky ligands, so it's shifted to match a like calculated state where there is one. For a bulky precursor that is bonded or reacting on an insulator's layer, that shift instead comes from fits of ours to how tightly its structure is held, made on about 4,000 calculated states. With each face left out in turn, they miss those states' thermal part by 5% on average (about threefold in a rate at 250 °C). They're less sure in the most crowded states, and at a top that is no saddle. On a conductor's layer the same fits are used, and are less sure, since they were made on insulators. They're corrected there by half of their mean miss on the clean face, for that precursor or else for others. Every site is taken to cover 0.2 nm², to match the calculated one, to ignore its neighbours and to trap each molecule that strikes it while it's empty. Desorption follows from that by detailed balance. “At once” marks a constant over kT/h, about 10¹³ s⁻¹, where this theory fails and no spread is given. A reaction's rate is how fast an unreacted site is converted for good, if that were its only reaction. A product can fall back until its by-product leaves, or until a further step uses it up, which is assumed to take a second. Only the time that a site spends unreacted is counted, so a rate can exceed that step's. A layer's group that leaves as a molecule counts as lost only once it's in the gas. An H atom that splits off an arriving molecule on a metal is assumed not to return. The rate includes the wait for a molecule, so it can't exceed the collisions, and methods that all reach that limit may still differ on the barrier. Tunnelling, other conformers and a weakly bound molecule's free gliding are left out, so the spread isn't the whole error. These are single steps on an ideal face, and not rates of growth.", "celsius": [150, 250, 350], "pressures_Pa": {"precursor": 10, "inhibitor": 100, "co-reactant": 100}}, "surfaces": {"W(110)": {"is": "bare W(110)", "work_function_eV": {"r²SCAN+rVV10": 4.99}}, "SiO₂": {"is": "amorphous SiO₂ with 4.1 OH per nm²", "note": "This is one patch of 1.5 nm² of one glass, whose sites differ from each other and from other patches'. It has strained small rings, and hollows about 5 Å deep.", "slab's_band_edges_from_the_vacuum_eV": {"r²SCAN+rVV10": {"highest_filled": -8.15, "lowest_empty": -1.93}, "HSE06-D3(BJ)": {"highest_filled": -9.09, "lowest_empty": -1.75}}}}, "precursor_on_the_clean_surfaces": {"SiO₂": {"cell": "1.45 nm², 101 atoms before the gas, 1×1 k-points and 540 eV", "whole_molecule": {"held_by": "no bond or hydrogen bond, going by distances", "shortest_distances_Å": {"its C to the face's H": 2.1}, "bader_charge_of_the_bound_molecule_e": 0.06, "binding_energy_eV": {"r²SCAN+rVV10": -1.2, "rev-vdW-DF2": -1.09, "optB88-vdW": -1.44, "HSE06-D3(BJ)": -1.35, "ωB97M-V": -1.3, "spread": "0.35 eV (29%)"}, "vibrations": "calculated", "desorption": {"log10_prefactor_per_second_at_250_C": 18.1, "log10_rate_constant_per_second": {"r²SCAN+rVV10": [5.3, 7.8, 9.4], "rev-vdW-DF2": [6.6, 8.9, 10.3], "optB88-vdW": [5.5, 7.5], "HSE06-D3(BJ)": [3.4, 6.3, 8.2], "ωB97M-V": [4.1, 6.8, 8.6]}}}, "fastest_reaction_by_r²SCAN+rVV10_at_250_C": {"equation": "O–H* + HfCp₂Me₂ → O–Hf(C₅H₅)₂Me* + CH₄", "doubts": ["Some of these results are doubtful; see the notes after them."], "sort": "exchange of its Me with the face's O–H", "lengths_at_its_top_Å": {"O–H, parting": 1.31, "Hf–C, parting": 2.43, "H–C, forming": 1.32, "Hf–O, forming": 3.58}, "reaction_energy_with_the_by_product_in_the_gas_eV": {"r²SCAN+rVV10": -2.51, "rev-vdW-DF2": -2.42, "optB88-vdW": -2.74, "HSE06-D3(BJ)": -2.58, "ωB97M-V": -2.59, "spread": "0.32 eV (13%)"}, "desorption_barrier_of_the_by_product_eV": {"r²SCAN+rVV10": 0.16, "rev-vdW-DF2": 0.15, "optB88-vdW": 0.22, "HSE06-D3(BJ)": 0.18, "ωB97M-V": 0.18, "spread": "0.07 eV (44%)"}, "vibrations": "calculated", "log10_prefactor_per_second_at_250_C": 12.4, "notes_on_the_results": {"doubts": ["Another proposed path, which might be lower, came to nothing in DFT."]}}, "other_reactions": [{"equation": "O–H* + HfCp₂Me₂ → O–Hf(C₅H₅)Me₂* + CpH", "doubts": ["Some of these results are doubtful; see the notes after them."], "r²SCAN+rVV10": {"reaction_energy_with_the_by_product_in_the_gas_eV": -0.49}, "notes_on_the_results": {"doubts": ["Its saddle is very loose, or another motion's."]}}]}}, "inhibitor_on_the_clean_surfaces": {"W(110)": {"whole_molecule": {"held_by": "1 bond between its O and the face's W", "shortest_distances_Å": {"its O to the face's W": 2.19}, "bader_charge_of_the_bound_molecule_e": 0.0, "binding_energy_eV": {"r²SCAN+rVV10": -1.14, "rev-vdW-DF2": -0.96, "optB88-vdW": -1.0, "spread": "0.18 eV (16%)"}, "vibrations": "calculated", "desorption": {"log10_prefactor_per_second_at_250_C": 16.3, "log10_rate_constant_per_second": {"r²SCAN+rVV10": [4.0, 6.3, 7.9], "rev-vdW-DF2": [6.1, 8.0, 9.4], "optB88-vdW": [5.6, 7.7, 9.1], "spread": [2.1, 1.7, 1.5]}}}, "fastest_reaction_by_r²SCAN+rVV10_at_250_C": {"equation": "EtOH → OEt* + H*, by O–H scission", "sort": "scission of its O–H bond", "lengths_at_its_top_Å": {"O–H, parting": 1.18}, "bader_charge_of_the_gas's_atoms_at_its_end_e": -1.14, "vibrations": "calculated", "log10_prefactor_per_second_at_250_C": 12.6}, "other_reactions": [{"equation": "EtOH → C₂H₅O* + H*, by C–H scission", "doubts": ["Some of these results are doubtful; see the notes after them."], "notes_on_the_results": {"doubts": ["Its reaction energy is that of a lower form of the product, to which no way was calculated."]}}]}, "SiO₂": {"cell": "1.45 nm², 101 atoms before the gas, 1×1 k-points and 540 eV", "whole_molecule": {"held_by": "1 hydrogen bond between its O and the face's H and 1 hydrogen bond between its H and the face's O", "shortest_distances_Å": {"its O to the face's H": 1.59, "its H to the face's O": 1.91}, "bader_charge_of_the_bound_molecule_e": 0.04, "binding_energy_eV": {"r²SCAN+rVV10": -1.0, "rev-vdW-DF2": -0.98, "optB88-vdW": -1.11, "HSE06-D3(BJ)": -1.01, "ωB97M-V": -0.96, "spread": "0.15 eV (15%)"}, "vibrations": "calculated", "desorption": {"log10_prefactor_per_second_at_250_C": 17.0, "log10_rate_constant_per_second": {"r²SCAN+rVV10": [6.3, 8.3, 9.7], "rev-vdW-DF2": [6.5, 8.5, 9.9], "optB88-vdW": [5.0, 7.3, 8.8], "HSE06-D3(BJ)": [6.1, 8.2, 9.6], "ωB97M-V": [6.7, 8.7, 10.0], "spread": [1.7, 1.4, 1.2]}}}, "fastest_reaction_by_r²SCAN+rVV10_at_250_C": {"equation": "OH* + EtOH → OEt* + H₂O", "doubts": ["Some of these results are doubtful; see the notes after them."], "sort": "condensation of its O–H with the face's O–H group", "lengths_at_its_top_Å": {"O–H, parting": 1.16, "Si–O, forming": 1.79, "H–O, forming": 1.18}, "reaction_energy_with_the_by_product_in_the_gas_eV": {"r²SCAN+rVV10": -0.16, "rev-vdW-DF2": -0.16, "optB88-vdW": -0.21, "HSE06-D3(BJ)": -0.16, "ωB97M-V": -0.19, "spread": "0.05 eV (31%)"}, "desorption_barrier_of_the_by_product_eV": "The products lie under 0.1 eV higher apart than where the path ended, which may be a strained state.", "vibrations": "calculated", "notes_on_the_results": {"doubts": ["A stretch of its way has no located saddle, and a higher one may lie there.", "One of its bonds parts where no saddle was located, so its saddle is that of another stage."]}}, "other_reactions": [{"equation": "EtOH → OEt* + H*, by O–H scission, opening one of the face's Si–O bonds", "notes_on_the_results": {"doubts": ["At 250 °C its product mostly falls back.", "A path with a saddle 0.37 eV lower was passed over, for its poorer product or its other stages."]}}]}}, "inhibitor_layers": {"W(110)": {"form": "a layer of C₂H₅O from EtOH, held by O–W bonds (EtOH → C₂H₅O* + ½ H₂)", "molecules_in_the_cell": 10, "molecules_per_nm2": 6.7, "height_Å": 4.8, "bonds_to_the_face": {"O–W": {"for_each_molecule": 2.0, "mean_Å": 2.15}}, "share_of_the_face_hidden_from_above": 0.98, "widest_opening_from_above_Å": 0.6, "widest_opening_with_one_missing_Å": 1.3, "energy_of_adding_the_first_eV": {"r²SCAN+rVV10": -1.84, "rev-vdW-DF2": -1.68, "optB88-vdW": -1.75, "spread": "0.16 eV (9%)"}, "loss_by_heat": {"equation": "C₂H₅O* → C₂H₅* + O*", "doubts": ["Some of these results are doubtful; see the notes after them."], "vibrations": "calculated and estimated", "log10_rate_of_crossing_its_top_per_molecule_per_second": {"r²SCAN+rVV10": [4.7, 6.3, 7.5], "rev-vdW-DF2": [4.4, 6.1, 7.3], "optB88-vdW": [4.2, 6.0, 7.2], "spread": [0.5, 0.3, 0.3]}, "notes_on_the_results": {"doubts": ["In C₂H₅O* → C₂H₅* + O* nothing was followed to the gas. Its products lie where the path ended, which may be far above their lowest places. So the molecule may decompose nearly as fast as it crosses that top.", "A path with a saddle 0.19 eV lower was passed over, for its poorer product or its other stages.", "The layer is crowded, in that its weakest molecule gains 1.1 eV less than a lone one in r²SCAN+rVV10. Any one molecule's loss can relieve that, so a fast loss may only thin the layer."]}}, "loss_by_H₂O": {"equation": "C₂H₅O* + H₂O → EtOH + OH*", "doubts": ["Some of these results are doubtful; see the notes after them."], "reaction_energy_with_the_by_product_in_the_gas_eV": {"r²SCAN+rVV10": -0.55, "rev-vdW-DF2": -0.47, "optB88-vdW": -0.39, "spread": "0.16 eV (29%)"}, "vibrations": "calculated", "log10_rate_per_molecule_per_second": {"r²SCAN+rVV10": [5.8, 5.6, 5.3], "rev-vdW-DF2": [5.2, 4.6, 4.0], "optB88-vdW": [5.4, 4.7, 4.2], "spread": [0.6, 1.0, 1.3]}, "notes_on_the_results": {"doubts": ["This is of H₂O's binding. The face has rearranged under the bound molecule, in that 1 of its W–O bonds parted. The binding includes that, and no barrier to it was searched for.", "The layer is crowded, in that its weakest molecule gains 1.1 eV less than a lone one in r²SCAN+rVV10. Any one molecule's loss can relieve that, so a fast loss may only thin the layer."]}}}, "SiO₂": {"form": "a layer of C₂H₅O from EtOH, held by O–Si bonds, in place of some of the face's OH (EtOH + OH* → C₂H₅O* + H₂O)", "molecules_in_the_cell": 5, "molecules_per_nm2": 3.4, "height_Å": 2.1, "bonds_to_the_face": {"O–Si": {"for_each_molecule": 1.0, "mean_Å": 1.61}}, "hydrogen_bonds": {"the face's O–H to its O": {"for_each_molecule": 0.2, "mean_Å": 2.04}}, "share_of_the_face_hidden_from_above": 0.62, "widest_opening_from_above_Å": 4.2, "widest_opening_with_one_missing_Å": 4.8, "face's_protons_left_in_the_cell": {"O–H": 1}, "energy_of_adding_the_first_eV": {"r²SCAN+rVV10": -0.2, "rev-vdW-DF2": -0.21, "optB88-vdW": -0.29, "HSE06-D3(BJ)": -0.23, "ωB97M-V": -0.24, "spread": "0.09 eV (45%)"}, "loss_by_heat": {"equation": "C₂H₅O* + H* → EtOH", "doubts": ["Some of these results are doubtful; see the notes after them."], "reaction_energy_with_the_by_product_in_the_gas_eV": {"r²SCAN+rVV10": 2.22, "rev-vdW-DF2": 2.04, "optB88-vdW": 2.22, "HSE06-D3(BJ)": 2.13, "ωB97M-V": 2.23, "spread": "0.19 eV (9%)"}, "vibrations": "calculated", "log10_rate_per_molecule_per_second": {"r²SCAN+rVV10": [-8.2, -3.4, -0.4], "rev-vdW-DF2": [-6.0, -1.8, 0.8], "optB88-vdW": [-8.2, -3.4, -0.2], "HSE06-D3(BJ)": [-7.1, -2.7, 0.0], "ωB97M-V": [-8.3, -3.6, -0.7], "spread": [2.3, 1.8, 1.5]}, "notes_on_the_results": {"doubts": ["Another proposed path, which might be lower, came to nothing in DFT.", "The step C₂H₅O* + H* → EtOH uses up a cell's 1 remaining acidic H, so by itself it can take at most 1 of its 5 molecules, and only thins the layer."]}}, "loss_by_H₂O": {"equation": "C₂H₅O* + H₂O → EtOH + OH*", "doubts": ["Some of these results are doubtful; see the notes after them."], "reaction_energy_with_the_by_product_in_the_gas_eV": {"r²SCAN+rVV10": 0.12, "rev-vdW-DF2": 0.15, "optB88-vdW": 0.23, "HSE06-D3(BJ)": 0.16, "ωB97M-V": 0.18, "spread": "0.11 eV (92%)"}, "vibrations": "calculated", "log10_rate_per_molecule_per_second": {"r²SCAN+rVV10": [-9.5, -7.3, -5.9], "rev-vdW-DF2": [-9.6, -7.4, -5.9], "optB88-vdW": [-9.4, -7.3, -5.8], "HSE06-D3(BJ)": [-11.0, -8.6, -6.9], "ωB97M-V": [-10.9, -8.4, -6.8], "spread": [1.6, 1.3, 1.1]}, "notes_on_the_results": {"doubts": ["Another proposed path, which might be lower, came to nothing in DFT."]}}, "notes_on_the_results": {"doubts": ["By r²SCAN+rVV10 this form wouldn't be taken up in 100 s at 100 Pa and then stay for a second, between 100 and 300 °C, so the layer may not form."]}}}, "precursor_on_a_full_layer": {"W(110)": {"note": "These take the layer as given, though r²SCAN+rVV10 doesn't show it to stay at 150 or 250 or 350 °C.", "cell": "1.48 nm², with 164 atoms in the slab and its layer, 2×2 k-points and a cutoff of 540 eV", "not_searched": ["The clean face's reaction HfCp₂Me₂ → C₁₂H₁₅Hf* + H*, by C–H scission wasn't searched here."], "whole_molecule": {"held_by": "no bond or hydrogen bond, going by distances", "shortest_distances_Å": {"its H to an inhibitor's H": 2.14}, "height_of_its_Hf_above_the_undisturbed_layer's_highest_heavy_atom_Å": 3.5, "bader_charge_of_the_bound_molecule_e": 0.0, "binding_energy_eV": {"r²SCAN+rVV10": -0.61, "rev-vdW-DF2": -0.54, "optB88-vdW": -0.78, "spread": "0.24 eV (39%)"}, "vibrations": "estimated", "desorption": {"log10_prefactor_per_second_at_250_C": 17.8, "log10_rate_constant_per_second": {"r²SCAN+rVV10": [11.8, 13.0, "at once"], "rev-vdW-DF2": [12.7, "at once", "at once"], "optB88-vdW": [9.9, 11.4, 12.4], "spread": [2.8, null, null]}}}, "other_reactions": [{"equation": "HfCp₂Me₂ → Hf(C₅H₅)₂Me* + Me*", "doubts": ["Some of these results are doubtful; see the notes after them."], "notes_on_the_results": {"doubts": ["Its product has a HfC₁₁H₁₃ with no bond to the face or the layer. Whether that would stay wasn't calculated.", "The search moved inhibitors by up to 2.6 Å across the face, and the energies include that. No barrier to those moves was calculated, so the layer may block more than this shows.", "The single point of the reaction's top lies 0.07 eV below the run that made its structure, so the two are probably in different electronic states."]}}]}, "SiO₂": "It wasn't calculated, since this layer isn't shown to stay at any of these temperatures, by any of the methods."}, "precursor_on_a_layer_with_one_molecule_missing": {"W(110)": {"note": "These take the layer as given, though r²SCAN+rVV10 doesn't show it to stay at 150 or 250 or 350 °C.", "cell": "1.48 nm², with 156 atoms in the slab and its layer, 2×2 k-points and a cutoff of 540 eV", "not_searched": ["The clean face's reaction HfCp₂Me₂ → C₁₂H₁₅Hf* + H*, by C–H scission wasn't searched here."], "whole_molecule": {"held_by": "no bond or hydrogen bond, going by distances", "shortest_distances_Å": {"its Hf to an inhibitor's H": 3.27}, "height_of_its_Hf_above_the_undisturbed_layer's_highest_heavy_atom_Å": 3.2, "bader_charge_of_the_bound_molecule_e": 0.01, "binding_energy_eV": {"r²SCAN+rVV10": -0.7, "rev-vdW-DF2": -0.56, "optB88-vdW": -0.8, "spread": "0.24 eV (34%)"}, "vibrations": "estimated", "desorption": {"log10_prefactor_per_second_at_250_C": 17.8, "log10_rate_constant_per_second": {"r²SCAN+rVV10": [10.8, 12.1, 13.0], "rev-vdW-DF2": [12.4, "at once", "at once"], "optB88-vdW": [9.6, 11.2, 12.2], "spread": [2.8, null, null]}}}, "other_reactions": [{"equation": "HfCp₂Me₂ → Hf(C₅H₅)₂Me* + Me*", "doubts": ["Some of these results are doubtful; see the notes after them."], "notes_on_the_results": {"doubts": ["Its saddle wasn't followed down to the reactants and the products.", "Its product has a HfC₁₁H₁₃ with no bond to the face or the layer. Whether that would stay wasn't calculated.", "The search met a form of the layer that lies 0.21 eV below the one that it was given, and its energies count from that."]}}], "notes_on_the_results": {"doubts": ["The search met a form of the layer that lies 0.21 eV below the one that it was given, and its energies count from that."]}}, "SiO₂": "It wasn't calculated, since this layer isn't shown to stay at any of these temperatures, by any of the methods."}, "comparison": {"about": "These are calculated steps on ideal slabs, and no forecast of whether or where a film grows, even where the methods agree. A rule that we built on such steps called 22 of 50 published cases of selective deposition rightly (44%), where always saying “no selectivity” gets 25. What follows comes from the same states as the rates above. The precursor's uptake is how often an empty site gains it for at least a second. Where the bound molecule stays that long, every collision is assumed to count, less any that a calculated saddle before that state turns back. Otherwise it's the collisions times the chance of its likeliest reaction that leaves its central atom there. It has a range where a product can fall back or carry that atom off, or where the whole molecule, if it ignored its neighbours, would fill most sites but leaves within a second, as the further step that uses that state up takes a second or no time. Where r²SCAN+rVV10 has a by-product leave within that second, its calculated exit is the further step, and gives no range. By our own criterion the inhibitor stays where a lone molecule takes the layer's form within 100 s at 100 Pa, and then can't return to the gas within a second. A form that loses an H to a metal, or an acidic one to a bare metallic nitride's N or a metal's adsorbed O (whose hop to the metal is assumed), stays instead unless it's over 0.2 eV uphill in free energy, with that H adsorbed or gone as H₂ at 0.1 Pa, and always where we lack the H's energy. The layer is then taken to be complete, unless heat removes one of its molecules, or takes one over the top of a scission on a metal (other than a β hydrogen's), within a second, which may only thin it, and the precursor then has no rate. Nor has it where a form that wouldn't last crosses such a top, or loses one of two fragments other than H, sooner than it returns to the gas. Otherwise, where no form stays the surface is taken to be clean, though a few molecules may still break there, and where only another form does, whose layer wasn't calculated, the precursor has no rate. A layer is full by our own cut-off on what a further molecule gains, and a missing molecule's site is as it was before the inhibitor came. Further bonds, cross-links and reactions of a molecule's leftover ligands are left out, and only a few sorts of loss were searched. A form that has given off a by-product is assumed not to return, though on a hydroxylated oxide it might, by taking a neighbouring OH's proton.", "the_inhibitor's_fate": {"W(110)": {"r²SCAN+rVV10": ["thins or decomposes", "thins or decomposes", "thins or decomposes"], "rev-vdW-DF2": ["thins or decomposes", "thins or decomposes", "thins or decomposes"], "optB88-vdW": ["thins or decomposes", "thins or decomposes", "thins or decomposes"]}, "SiO₂": {"r²SCAN+rVV10": ["reacts too slowly to stay", "reacts too slowly to stay", "reacts too slowly to stay"], "rev-vdW-DF2": ["reacts too slowly to stay", "reacts too slowly to stay", "reacts too slowly to stay"], "optB88-vdW": ["reacts too slowly to stay", "reacts too slowly to stay", "reacts too slowly to stay"], "HSE06-D3(BJ)": ["reacts too slowly to stay", "reacts too slowly to stay", "reacts too slowly to stay"], "ωB97M-V": ["reacts too slowly to stay", "reacts too slowly to stay", "reacts too slowly to stay"]}}, "log10_of_the_precursor's_uptake_on_W(110)_over_that_on_SiO₂": {"without the inhibitor": {"r²SCAN+rVV10": [0.0, 0.0, 0.3], "rev-vdW-DF2": [0.0, 0.1, 0.4], "optB88-vdW": [0.0, 0.0, 0.0], "spread": [0.0, 0.1, 0.4]}}, "at_250_C": {"the inhibitor": "By r²SCAN+rVV10, on W(110) the inhibitor thins or decomposes, and on SiO₂ it reacts too slowly to stay. On W(110) heat breaks up a better-held molecule of the layer in very roughly 10^-6 s (C₂H₅O* → C₂H₅* + O*, -1.4 eV), though its fragments may rejoin. What that leaves can differ from the calculated gap. On W(110) H₂O removes a better-held molecule of the layer in about 10^-6 s (C₂H₅O* + H₂O → EtOH + OH*, -0.5 eV), which may only thin it, as it's crowded. What that leaves can differ from the calculated gap. On SiO₂ the inhibitor would react in about 10^2.5 s, so a longer dose or a slightly lower barrier would leave some of it.", "without the inhibitor": "By r²SCAN+rVV10, on W(110) the precursor binds by 4.4 eV and stays, and is assumed to be taken up at every collision, which is an upper limit, as any barrier on its way in is left out. On W(110) its bound state already has a bond far longer than in the gas, and so is partly reacted. On SiO₂ the precursor is taken up by reacting (O–H* + HfCp₂Me₂ → O–Hf(C₅H₅)₂Me* + CH₄), at about 10^4 s⁻¹. Its calculated uptake is within tenfold on the two by all 3 methods. It's over 1 s⁻¹ on both by all 3 methods."}}, "run_times": {"about": "Measured hours of all the calculations that this pair draws on, most of which other records share. A card is a GPU.", "programs": ["dft", "dft", "PET-MAD-S 1.6.0", "simple-dftd3 1.7"], "r²SCAN+rVV10": {"core_hours": 2105.4, "card_hours": 0.38}, "rev-vdW-DF2": {"core_hours": 200.09}, "optB88-vdW": {"core_hours": 201.62}, "HSE06-D3(BJ)": {"core_hours": 0.48, "card_hours": 0.17}, "ωB97M-V": {"core_hours": 1.42, "card_hours": 0.35}, "searches, and other runs": {"core_hours": 770.92, "card_hours": 0.26}}}